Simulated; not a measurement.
{"formula": "CsLiMnTe2", "space_group": "I-4m2", "property": "relaxed structure and formation energy", "method": {"name": "r²SCAN+rVV10", "program": "dft"}, "notes": ["A learned potential took the relaxation's first steps, and DFT finished it. No distortion of lower symmetry was looked for, except any that an order of spins or orbitals brings, so the crystal may be unstable against one.", "The values with spin–orbit coupling rest on a further run, with no atom moved and the spins started along c. All the others leave it out.", "The hull is built from a list of measured and predicted phases of these elements, in the same method. Most of those were relaxed by a learned potential and then loosely by DFT, which in a few left the potential's cell as it was.", "In our tests the cohesive energies of 22 transition metals missed by 0.4 eV per atom on average, and a compound carries its elements' errors in proportion.", "Our list of phases has no other structure of this formula, so none was compared.", "Its gap is called direct or indirect in the zone of the magnetic cell, which is twice as large as the crystal's primitive cell and folds its bands.", "Without a U, the gap in r²SCAN+rVV10 of a compound with moments on an open d shell can be several times too narrow.", "r²SCAN+rVV10 can choose the wrong magnetic order, or give one to a crystal that really has none."], "structure": {"cell": {"a": 4.539, "c": 15.416}, "sites": [["Cs", "2a", 0, 0, 0], ["Li", "2c", 0, 0.5, 0.25], ["Mn", "2d", 0, 0.5, 0.75], ["Te", "4e", 0, 0, 0.3514]], "relaxed_in": "r²SCAN+rVV10", "before_relaxation": {"source": "a calculated one, made by putting other elements into a structure from the Materials Project or the Crystallography Open Database and relaxing it with the learned potential PET-OMat", "space_group": "I-4m2", "cell": {"a": 4.624, "c": 15.62}, "sites": [["Cs", "2a", 0, 0, 0], ["Li", "2c", 0, 0.5, 0.25], ["Mn", "2d", 0, 0.5, 0.75], ["Te", "4e", 0, 0, 0.3489]]}}, "values": {"formation_energy_eV_per_atom": -1.097, "energy_above_hull_meV_per_atom": 0, "cohesive_energy_eV_per_atom": 3.27, "band_gap_eV": 2.08, "gap_is_direct": false, "least_direct_gap_eV": 2.34, "density_g_per_cm3": 4.71, "volume_Å3_per_atom": 31.76, "magnetic_order": "antiferromagnetic", "kind_of_order_is_decided_in_this_method": true, "net_moment_μB_per_formula_unit": 0.0, "formation_energy_with_spin_orbit_eV_per_atom": -1.09, "band_gap_with_spin_orbit_eV": 2.03, "dimensions_of_bonding": 3, "is_polar": false, "nearest_neighbours_Å": {"Li–Te": 2.76, "Mn–Te": 2.76, "Cs–Te": 3.94}, "neighbours": {"Cs": "8 Te at 3.94 Å [CsTe₈ cube]", "Li": "4 Te at 2.76 Å and 4 Mn at 3.21 Å [LiTe₄ tetrahedron]", "Mn": "4 Te at 2.76 Å and 4 Li at 3.21 Å [MnTe₄ tetrahedron]", "Te": "2 Li at 2.76 Å, 2 Mn at 2.76 Å and 4 Cs at 3.94 Å"}, "lowest_mixture_of_other_formulas": [{"formula": "Cs2Mn3Te4", "space_group": "Ibam", "share_of_atoms": 0.45, "formation_energy_eV_per_atom": -0.953, "structure_is_from": "the Materials Project"}, {"formula": "Li2Te", "space_group": "Fm-3m", "share_of_atoms": 0.3, "formation_energy_eV_per_atom": -1.178, "structure_is_from": "the Materials Project"}, {"formula": "Cs2MnTe2", "space_group": "Ibam", "share_of_atoms": 0.25, "formation_energy_eV_per_atom": -1.119, "structure_is_from": "the Materials Project"}], "energy_above_that_mixture_meV_per_atom": -35}, "notes_on_the_results": {"notes": ["Through its 4 Te, Li shares edges with 4 Mn, and corners with 4 Li (Li–Te–Li 111°). Through its 4 Te, Mn shares edges with 4 Li, and corners with 4 Mn (Mn–Te–Mn 111°). That count leaves out Cs.", "The formation energy is relative to bcc Cs, bcc Li, antiferromagnetic δ-Mn (lower in r²SCAN+rVV10 than its usual form) and trigonal Te.", "The relaxed crystal is itself among the listed phases, one built by analogy with a form of CsLiMnS₂."], "on_the_method": {"known_error": "On compounds with a large volume per atom in our tests, it missed measured formation enthalpies by 0.06 eV per atom and volumes by 1.7% on average. Its competing phases and elements may have used any of our builds. Put on one zero, their energies agreed within 0.13 meV per atom in nine of ten, but about one magnetic run in fifty ended in another state."}}, "run_times": {"relaxation_and_ground_state": ["The learned potential PET-OMat, first guess at the structure, which DFT may not use (5 atoms): 11 s on 4 vCPUs (AMD EPYC).", "r²SCAN+rVV10 single point, 8 runs (spin-polarised): from 11 s (5 atoms, 75 k-points) to 26 s (5 atoms, 243 k-points) on 4 vCPUs (Intel Xeon), summing to 2.2 min.", "r²SCAN+rVV10 single point (10 atoms, 120 k-points, spin-polarised): 16 s on 16 vCPUs (Intel Xeon).", "r²SCAN+rVV10 relaxation (5 atoms, 75 k-points, spin-polarised, 5 steps): 20 s on 4 vCPUs (Intel Xeon).", "r²SCAN+rVV10 relaxation (10 atoms, 36 k-points, spin-polarised, 5 steps): 17 s on 16 vCPUs (Intel Xeon).", "r²SCAN+rVV10 single point with band energies, 3 runs (10 atoms, 120 k-points, spin-polarised): from 16 s (bands at 20 k-points) to 32 s (bands at 51 k-points) on 16 vCPUs (Intel Xeon), summing to 67 s.", "r²SCAN+rVV10 single point with band energies (10 atoms, 3×3×3 k-mesh, bands at 12 k-points, spin-polarised): 25 s on 4 vCPUs (Intel Xeon).", "r²SCAN+rVV10+SOC single point with band energies (10 atoms, 3×3×3 k-mesh, bands at 12 k-points): 15 s on 16 vCPUs (Intel Xeon).", "Together these used 43 vCPU-minutes."]}}